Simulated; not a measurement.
{"formula": "SrClF", "space_group": "P4/nmm", "property": "Seebeck coefficient against doping and temperature", "of": {"carriers": "electrons"}, "method": {"name": "Boltzmann equation at a constant relaxation time, on r²SCAN's bands with spin–orbit coupling", "program": "The DFT code and BoltzTraP2 26.3.1", "known_error": "In our only tests with gaps over 1 eV in r²SCAN, on three oxides and TiCoSb, whose gaps reach 2.2 eV, it fell short of all 14 measured coefficients, typically by a third."}, "notes": ["BoltzTraP2 interpolated the bands from 102 k-points that symmetry leaves distinct, and misses further points near the edges by about 1 meV.", "Each mass is that of one parabolic band with as many electrons and the same conductivity or Seebeck coefficient.", "The values without an axis are for grains of all orientations side by side.", "While one sign of carrier conducts, the coefficient depends on how the relaxation time changes with energy, and not on its length. The second set of values has scattering in proportion to the density of states, which in doped crystals missed measurements by more, nearly always falling short, and sometimes had the wrong sign.", "Doping only moves the Fermi level in the static crystal's bands, which is crude at 10²¹ per cm³. Phonon drag and polarons are left out, and whether the crystal can be so doped or so heated isn't calculated.", "The remaining notes are on the crystal's structure and ground state.", "The gap of a halide in r²SCAN is typically 25 to 35% too narrow, by our tests."], "caution": "Some of these results are doubtful; see the notes after them.", "values": {"net_doping_per_cm3": [1e+18, 1e+19, 1e+20, 1e+21], "seebeck_coefficient_microvolt_per_K": {"300 K": [-423, -230, -78, null], "600 K": [-512, -316, -138, null], "900 K": [-566, -368, -182, null]}, "seebeck_coefficient_with_scattering_by_density_of_states_microvolt_per_K": {"300 K": [-374, -187, -54, null], "600 K": [-466, -271, -102, null], "900 K": [-517, -321, -139, null]}, "seebeck_coefficient_by_axis_microvolt_per_K": {"a": {"300 K": [-423, -230, -78, null], "600 K": [-512, -316, -138, null], "900 K": [-566, -369, -182, null]}, "c": {"300 K": [-422, -230, -78, null], "600 K": [-512, -316, -137, null], "900 K": [-565, -368, -182, null]}}, "conductivity_over_relaxation_time_1e18_per_ohm_m_s": {"300 K": [0.05, 0.5, 5.0, null], "600 K": [0.05, 0.5, 4.9, null], "900 K": [0.049, 0.49, 4.8, null]}, "conductivity_over_relaxation_time_by_axis_1e18_per_ohm_m_s": {"a": {"300 K": [0.06, 0.6, 5.9, null], "600 K": [0.059, 0.59, 5.8, null], "900 K": [0.058, 0.58, 5.8, null]}, "c": {"300 K": [0.032, 0.32, 3.1, null], "600 K": [0.031, 0.31, 3.1, null], "900 K": [0.031, 0.31, 3.0, null]}}, "fermi_level_above_the_conduction_band_bottom_eV": {"300 K": [-0.06, 0.01, 0.13, null], "600 K": [-0.18, -0.05, 0.11, null], "900 K": [-0.31, -0.13, 0.09, null]}, "conductivity_mass_in_electron_masses": {"300 K": [0.56, 0.56, 0.57, null], "600 K": [0.57, 0.57, 0.57, null], "900 K": [0.57, 0.58, 0.58, null]}, "seebeck_mass_in_electron_masses": {"300 K": [0.58, 0.58, 0.58, null], "600 K": [0.58, 0.58, 0.58, null], "900 K": [0.58, 0.58, 0.59, null]}, "highest_power_factor_over_relaxation_time_1e10_W_per_m_K2_s": {"300 K": 3.3, "600 K": 9.3, "900 K": 18}, "doping_at_that_power_factor_per_cm3": {"300 K": 4e+19, "600 K": 1e+20, "900 K": 8e+20}, "seebeck_coefficient_at_that_power_factor_microvolt_per_K": {"300 K": -129, "600 K": -132, "900 K": -70}, "with_a_coefficient_of_at_least_100_microvolt_per_K": {"highest_power_factor_over_relaxation_time_1e10_W_per_m_K2_s": {"900 K": 17}, "doping_at_that_power_factor_per_cm3": {"900 K": 2e+20}, "seebeck_coefficient_at_that_power_factor_microvolt_per_K": {"900 K": -124}}, "gap_of_these_bands_eV": 6.47}, "structure": {"origin_choice": 2, "cell": {"a": 4.124, "c": 6.98}, "sites": [["Sr", "2c", 0.25, 0.25, 0.2002], ["Cl", "2c", 0.25, 0.25, 0.6453], ["F", "2a", 0.75, 0.25, 0]], "relaxed_in": "r²SCAN", "starting_structure": "a measured one from the Crystallography Open Database"}, "ground_state": {"method": "r²SCAN", "program": "dft", "energy_above_hull_meV_per_atom": 0, "magnetic_order": "none"}, "notes_on_the_results": {"notes": ["The bands have a gap of 6.47 eV, against a gap of 6.51 eV without spin–orbit coupling.", "Within 0.3 eV of their bottom, the conduction bands have minima at Γ (one valley).", "A null Seebeck coefficient at one doping is where the Fermi level would lie over 0.5 eV beyond the gap, which wasn't calculated.", "The highest power factor is sought among the dopings of 10¹⁷ to 10²¹ per cm³ that give the coefficient the carriers' own sign, and leave the Fermi level within 0.5 eV of the gap. At 900 K it is still rising at one of those limits. At 900 K its coefficient is under 100 μV/K in size, so the carriers' own conduction of heat would leave a poor thermoelectric."]}, "run_times": {"this_property": ["r²SCAN+SOC single point with band energies, 2 runs (6 atoms, 72 k-points): 7 s (bands at 50 k-points) and 7 s (bands at 52 k-points) on 16 vCPUs (AMD EPYC).", "r²SCAN+SOC single point with band energies (6 atoms, 72 k-points, bands at 20 k-points): 11 s on 4 vCPUs (AMD EPYC).", "BoltzTraP2, band interpolation and Boltzmann transport (6 atoms, 8 bands, 102 irreducible k-points): 5 s on 4 vCPUs (Intel Xeon).", "BoltzTraP2, band interpolation and search for valleys (6 atoms, 8 bands, 102 irreducible k-points): 2 s on 4 vCPUs (Intel Xeon).", "Together these used 4.9 vCPU-minutes."]}}